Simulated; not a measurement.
{"formula": "MnNi2PdPt", "space_group": "P2_1/m", "property": "magnetic ground state among collinear orders", "method": {"name": "r²SCAN", "program": "dft", "known_error": "On metals of V to Ni other than oxides and halides in our tests, it told rightly whether a magnet has a net moment or is an antiferromagnet in 82 of 96, made strong magnets' net moments 14% too large on average, and gave moments to 13 of 22 that have no magnetic order. Its competing phases and elements may have used any of our builds. Put on one zero, their energies agreed within 0.13 meV per atom in nine of ten, but about one magnetic run in fifty ended in another state."}, "notes": ["The moments are spins alone, and a site's is that within a sphere whose radius is about 0.4 of its atom's shortest bond.", "A label such as Ni1 counts that element's sites, in the structure's order.", "The values with spin–orbit coupling rest on a further run, with no atom moved and the spins started along c. All the others leave it out.", "Moments that are too large can reverse the polarisation's sign, as they do in iron.", "In our tests r²SCAN made most magnetic metals' net moments too large, a few by over half. A weak moment can be several times too large, and even a large one may not be real."], "caution": "Some of these results are doubtful; see the notes after them.", "values": {"magnetic_order": "ferromagnetic", "kind_of_order_is_decided_in_this_method": true, "net_moment_μB_per_formula_unit": 6.1, "magnetisation_T": 1.08, "site_moments_μB": {"Mn": 3.88, "Ni1": 0.88, "Ni2": 0.86, "Pd": 0.25, "Pt": 0.32}, "spin_polarisation_at_fermi_level_percent": -60, "with_spin_orbit": {"sizes_of_spin_moments_μB": {"Mn": 3.86, "Ni": 0.84, "Pd": 0.24, "Pt": 0.29}, "net_spin_moment_μB_per_formula_unit": 5.98}, "without_it_on_the_same_k_points": {"sizes_of_spin_moments_μB": {"Mn": 3.87, "Ni": 0.85, "Pd": 0.24, "Pt": 0.3}, "net_spin_moment_μB_per_formula_unit": 6.03}, "list_of_orders": [{"order": "parallel spins", "energy_meV_per_magnetic_atom": 0}, {"order": "spins opposed in all of the Mn–Mn pairs at 2.87 Å, none at 4.39 Å and all at 5.85 Å", "energy_meV_per_magnetic_atom": 7.5}, {"order": "spins opposed in all of the Mn–Mn pairs at 2.87 Å, all at 4.39 Å and none at 5.85 Å", "energy_meV_per_magnetic_atom": 11.4}, {"order": "spins opposed in none of the Mn–Mn pairs at 2.87 Å, none at 4.39 Å and half at 5.85 Å", "energy_meV_per_magnetic_atom": 15.3}]}, "structure": {"cell": {"a": 5.871, "b": 3.785, "c": 5.939, "beta": 90.08}, "sites": [["Mn", "2e", 0.0612, 0.25, 0.3283], ["Ni", "2e", 0.4566, 0.25, 0.1399], ["Ni", "2e", 0.8366, 0.25, 0.9536], ["Pd", "2e", 0.6567, 0.25, 0.5574], ["Pt", "2e", 0.2373, 0.25, 0.7652]], "relaxed_in": "r²SCAN", "starting_structure": "a calculated one from the Alexandria database"}, "ground_state": {"method": "r²SCAN", "program": "dft", "energy_above_hull_meV_per_atom": 98}, "notes_on_the_results": {"notes": ["By their coarse meshes of k-points, the list's energies can be several meV off.", "The polarisation is averaged over about 0.1 eV, and is negative since it favours the minority spin.", "This is the lowest state found from 14 collinear starts. The list's distances and energies, per Mn or Ni atom, are from rougher runs with fewer k-points, on the structure relaxed from parallel spins. With the two compared states relaxed and with the full k-points, the best other state lies 6.7 meV per Mn or Ni atom higher. The list leaves out further states, from +24 up."]}}